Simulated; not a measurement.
{"formula": "Ra2YMoO6", "space_group": "Immm", "property": "a calculation that gave no result", "of": {"calculation": "magnetocrystalline anisotropy", "settings": {"functional": "r2SCAN", "self-consistent": false}}, "method": {"name": "magnetocrystalline anisotropy, for the crystal as relaxed in r²SCAN+U (U = 2.7 eV on Mo)", "program": "dft"}, "notes": ["The remaining notes are on the crystal's structure and ground state.", "Nearly all the compounds of Ra from which the hull is built are copies of like elements' compounds, so a missing competing phase is likelier than usual.", "The gap in r²SCAN+U may be too narrow, but a U on Mo or W can also open a gap in a crystal that is really a metal.", "r²SCAN+U can choose the wrong magnetic order, or give one to a crystal that really has none.", "A U can give moments to a compound with one d electron that really has none, as it does the metal SrVO₃, and VO₂, whose ions really pair.", "With a U, an order of the d orbitals can distort a crystal far more than it really does."], "structure": {"cell": {"a": 5.958, "b": 6.021, "c": 8.546}, "sites": [["Ra", "4i", 0, 0, 0.2508], ["Y", "2b", 0, 0.5, 0.5], ["Mo", "2d", 0.5, 0, 0.5], ["O", "4j", 0.5, 0, 0.2631], ["O", "8n", 0.2306, 0.2648, 0]], "relaxed_in": "r²SCAN+U (U = 2.7 eV on Mo)", "starting_structure": "a guess, made by putting other elements into another crystal's structure, with its cell estimated from like compounds, by learned potentials and a fit to DFT's volumes"}, "ground_state": {"method": "r²SCAN+U", "program": "dft", "energy_above_hull_meV_per_atom": 0, "magnetic_order": "antiferromagnetic"}, "notes_on_the_results": {"notes": ["The anisotropy is not settled, since r²SCAN loses the gap that the crystal has in its ground state; and since the spins' response to spin–orbit coupling could not be solved in second variation. The finest k-mesh has 147 points, with a smearing of 0.1 eV.", "The remaining notes are on the crystal's structure and ground state.", "The crystal's relaxation began in space group Fm-3m with 10 atoms in the primitive cell, and didn't keep that symmetry."]}, "run_times": {"this_calculation": ["r²SCAN single point with force-theorem magnetic anisotropy, stopped by an error (20 atoms, 63 k-points, spin-polarised): 3.4 min on 16 vCPUs (Intel Xeon).", "r²SCAN single point, 2 runs (20 atoms, spin-polarised): 72 s (147 k-points) and 1.8 min (63 k-points) on 16 vCPUs (Intel Xeon).", "pymatgen, Ewald sums of magnetic dipoles: 2 s on 4 vCPUs (AMD EPYC).", "Together these used 1.7 vCPU-hours."]}}